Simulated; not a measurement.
{"formula": "Bi2S3", "space_group": "R-3m", "property": "large polarons", "method": {"name": "r²SCAN+rVV10, by Fröhlich's model and Feynman's solution of it, from the band masses, the Born charges and the vibrations at Γ, with the response to a field in r²SCAN", "program": "dft", "known_error": "In our tests on six simple semiconductors and halides, the electrons' coupling lay within 20% of the value that follows from measurements in five (listed by Devreese, arXiv:cond-mat/0004497) and was half of it in CuCl (whose measured phonon we took from memory), and holes, edges of d or f bands and compounds of Pb, Bi or Po weren't tested."}, "notes": ["Spin–orbit coupling is left out. Where an edge is made of the levels of Bi, other than s levels, it can change that carrier's mass severalfold, and the other values change with the mass.", "Masses are in electron masses, at the polar phonons' energy from each band edge, and α is the Fröhlich coupling. The model leaves out short-range forces, which can trap a carrier whatever its α.", "Here k is in the reciprocal vectors of the cell that is given.", "The remaining notes are on the crystal's structure and ground state.", "The ground state's two gaps alone don't show whether spin–orbit coupling has inverted the bands.", "Without spin–orbit coupling, the gap in r²SCAN+rVV10 of a compound of Pb, Bi or Po can be far wider than the real one, as it is in PbTe and Bi₂Te₃.", "With spin–orbit coupling a gap in r²SCAN+rVV10 is usually too narrow, unless the bands are inverted, so it needn't be nearer the real one than the gap without."], "caution": "Some of these results are doubtful; see the notes after them.", "values": {"electron_frohlich_coupling": 0.755, "electron_polaron_binding_meV": 21, "electron_polaron_mass_m_e": 0.28, "hole_frohlich_coupling": 1.17, "hole_polaron_binding_meV": 34, "hole_polaron_mass_m_e": 0.84, "mean_longitudinal_polar_phonon_meV": 29}, "structure": {"cell": {"a": 4.017, "c": 28.092}, "sites": [["Bi", "6c", 0, 0, 0.3997], ["S", "3a", 0, 0, 0], ["S", "6c", 0, 0, 0.216]], "relaxed_in": "r²SCAN+rVV10", "starting_structure": "a guess, made by putting other elements into another crystal's structure, and relaxing or resizing it with learned potentials"}, "ground_state": {"method": "r²SCAN+rVV10", "program": "dft", "energy_above_hull_meV_per_atom": 33, "magnetic_order": "none"}, "notes_on_the_results": {"notes": ["ε∞ is 11.74 and ε₀ is 54.3, and 1/ε∞ − 1/ε₀, as a mean over directions, is 0.0638. The longitudinal polar modes that screen most lie between 21 and 33 meV.", "Electrons, at Γ: the conductivity mass is 0.23, and α uses ⟨√m⟩² = 0.29. Summed over the polar modes, α is 0.75, and with a mean phonon of 28 meV the length √(ħ/2mω) is 21.6 Å. The polaron is bound by 21.3 meV, and its mass is 0.28. With the band's anisotropy, the coupling is taken to add to the polaron's mass as α = 0.99 would in a round band. By direction and band, the masses run from about 0.16 to 2.2 or more, so one mass stands for them only roughly.", "Holes, at Γ: the conductivity mass is 0.68, and α uses ⟨√m⟩² = 0.70. Summed over the polar modes, α is 1.17, and with a mean phonon of 28 meV the length √(ħ/2mω) is 13.8 Å. The polaron is bound by 34.0 meV, and its mass is 0.84. Another valley at a point near k = (0.27, 0, 0.96), 0.13 eV further from the gap, is left out.", "With so narrow a calculated gap, ε∞ and a light band's mass can be far off, and the polarons' values with them.", "Spin–orbit coupling more than halves the gap in r²SCAN+rVV10, so these values, which leave it out, may be far off.", "The remaining notes are on the crystal's structure and ground state.", "The crystal lies 33 meV per atom above another structure of this formula, a measured one (COD 9003474) in space group Pnma."]}, "run_times": {"this_property": ["r²SCAN+rVV10 finite-difference Γ-point phonons with their ground state (5 atoms, 242 k-points): 16 s on 16 vCPUs (Intel Xeon).", "r²SCAN DFPT permittivity and Born charges with their ground state (5 atoms, 242 k-points, 675-point k-mesh for the density and further k-points of its own for the field's response): 23 s on 16 vCPUs (AMD EPYC).", "r²SCAN+rVV10 single point with band energies, 4 runs (5 atoms, 242 k-points): from 6 s (bands at 19 k-points) to 7 s (bands at 26 k-points) on 4 vCPUs (Intel Xeon), summing to 26 s.", "Together these used 12 vCPU-minutes."]}}